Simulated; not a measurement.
{"property": "capture of carriers at a defect's level", "host": "monoclinic HfO₂", "formula": "HfO2", "space_group": "P2_1/c", "defect": "Sc on a site of Hf next to an interstitial H", "symbol": "Sc_Hf–H_i", "level": "(+1/0)", "series": ["Capture at the levels of Sc_Hf–H_i in monoclinic HfO₂", "Capture at the (+1/0) level of Sc_Hf in monoclinic HfO₂, alone and with a neighbouring defect", "Capture at the (+1/0) level of H_i in monoclinic HfO₂, alone and with a neighbouring defect"], "method": "Every value is calculated by DFT, and not measured, in our plane-wave PAW DFT code. Each is under its method's name: the screened hybrid HSE06; DD-r²SCAN, which is r²SCAN with a share of 1/ε∞ = 0.22 of unscreened exact exchange; the middle-range hybrid HISS; or plain r²SCAN, whose gap is too narrow. The cell has 144 sites, on r²SCAN's lattice, with one mean-value k-point and smooth cutoffs centred on 510 eV (HSE06 and HISS) and 540 eV (DD-r²SCAN and r²SCAN). Each charge's start came from a search of many sites, shapes and spins in r²SCAN and HSE06, on an earlier build. HSE06 relaxed those starts. To find two states that a downhill path joins, one charge's structure is then given the other charge and relaxed. Each method relaxed both states at those spins, and followed each along the line through the minima, with closed shells kept unpolarised. Lower electronic states were searched for at both minima's structures, and not at the other points. The points take a looser SCF tolerance than the default, which moved a test's energy by under 0.2 meV. Where the carrier leaves its orbital on the defect, the difference of the two curves is extended as a straight line. Levels have Kumagai and Oba's correction (Phys. Rev. B 89, 195205), and count from that method's own band edges. The ions beyond the cell are added, as a second vibration that a point charge displaces, to the relaxation energies, Huang–Rhys factors, light, barriers and cross-sections. Cross-sections follow Alkauskas, Yan and Van de Walle (Phys. Rev. B 90, 075202), on each method's anharmonic curves. All take HSE06's electron–phonon coupling with the bands within 26 meV of the edge, uncorrected for the cell's charge, and a point charge's Sommerfeld factor at HSE06's harmonic mean mass. That analysis is by our own code. There is no spin–orbit coupling, dispersion term, vibrational entropy or narrowing of the gap by vibrations.", "lab_check": {"result": "This kind missed most of the marks that were set before it was compared with measurements. Only its levels passed. The figures are HSE06's, mostly for Si, Ge and GaN, and no gate oxide or silicon nitride was checked.", "levels": "Passed in HSE06 and DD-r²SCAN, and missed in the other two. 55 of 57 were found, and missed by 0.13 eV on average (10% of the gap), and by up to 0.67. DD-r²SCAN's missed by 0.13, HISS's by 0.18 and r²SCAN's by 0.28. Differences within a host missed by 0.14 eV, which is 90% of their mean size, though those over 0.2 eV had the right sign in 93% of pairs. The only three in oxides (Ga₂O₃ and ZnO) were all about 0.4 eV too shallow (34 to 71% of their depth). HSE06's gaps of GaN and AlN are 8% too narrow, and the other hybrids' 5 to 16% too wide. Oxides' gaps may be further off.", "relaxation_energies": "Missed. 20 were too large by 0.17 eV on average (53% of the measured mean), as an offset and not a factor, and the other hybrids' were larger still. In GaN about 0.07 eV of that comes from how the measured ones are defined. Changes within a host were good to 28%, and those over 0.1 eV had the right sign in 96% of pairs. Ten phonon energies were 37% too low, largely as they leave out the ions beyond the cell.", "light": "Missed. All 16 energies were too low, by 0.45 eV on average (17%; DD-r²SCAN's missed by 12% and HISS's by 11%) and by up to 1.3 in ZnO, though changes over 0.2 eV within a host all had the right sign. Ten widths in GaN were within 11% on average, but their order was unreliable.", "cross_sections": "Missed badly. 30 of 44 got a value. The 16 that release under three times their relaxation energy were off by a median factor of 10, and by up to 10⁵. The other 14 were off by a median factor of about 6,000, and by up to 10¹⁰ or more, nearly all too low, as were all 7 at attractive centres.", "barriers": "Missed. The cross-sections' own had a value for only 11, which missed by 0.02 eV on average, or as much as their size. Of the 16 classical barriers on the curves, 8 were under 0.1 eV, and the rest were 0.12 to 2.3 eV. So a high barrier or a small cross-section here doesn't show that the real capture is slow."}, "known_error": "A random sample, of 69 levels of 25 defects, was repeated in HSE06 in a cell about twice as large, at one k-point. In gaps over 2 eV the levels moved by 0.3% of the gap on average, the relaxation energies by 1.5% of their mean and the barriers by 5% of theirs. In narrower gaps those were 1.3%, 7% and 27%, the last mostly in a few cases. Cross-sections typically moved under twofold, but at worst by over 10⁵ (in Ge). By the later, fuller set of those repeats, about one in nine distances between the minima, and one in seven Huang–Rhys factors, moved by 10% or more. Searching 26 crossings in all coordinates changed their barriers by about 20% of their mean, and lowered 5 by over 0.1 eV. In a small cell, VASP's HSE06 repeated 172 sums of the two relaxation energies to 0.3% of their mean in the wider gaps, and to 0.5% in the narrower. In one more it ended in another electronic state, and was 55% higher. A barrier that rests on an extended curve is rough. Searching 61 defects again, with three times the random moves, found a lower state at 7 of their 183 stable charges (4%).", "definitions": "Q is the mass-weighted distance along the straight line from the higher charge's minimum (x = 0) to the lower's (x = 1). A charge's relaxation energy is its energy at the other's structure above its own minimum. Its phonon energy is from the cell's curvature along Q about that minimum, and its Huang–Rhys factor counts the phonons in its relaxation. A barrier on the curves is the least classical energy at which the two states meet, with the carrier at its band's edge. Tunnelling or a crossing off the line can make a real activation energy far lower, and a repulsive centre's field adds to it. Marcus's is (released − λ)²/4λ, for the mean relaxation energy λ, where the two are within twofold. A capture is inverted if it releases more than the final charge's relaxation energy. Light's energies are vertical ones, between the level and that band's edge. They're given where they lie in the gap and both charges keep the carrier on the defect, and don't show that it glows. A width is at half height, for a Gaussian. It takes one vibration along the line for all those in the cell, and so is narrower than they would give wherever soft and stiff ones both take part. A cross-section is for direct capture by many phonons alone, into one final structure, and is the coefficient over √(3kT/m), with the density-of-states mass. It leaves out capture through excited or hydrogen-like states, other vibrations, Auger capture and light, so a real one can be far larger. The carrier is taken to be in its band, though many oxides trap holes by themselves. A host's atom between the sites, with an empty site beside it, has sometimes just swung aside by about 1 Å, with its bonds whole. A small v is a vacancy.", "notes_with_values_in_HSE06_unless_they_name_another_method": ["In this host HSE06 traps a hole with no defect, about 0.11 eV from its band's edge. So a defect binds one only by as much as its level is deeper than that.", "Some of these results are doubtful; see the notes after them."], "band_gap_eV": {"HSE06": 5.72, "DD-r²SCAN": 6.58, "HISS": 6.58, "r²SCAN": 4.59}, "level_above_valence_band_eV": {"HSE06": 0.34, "DD-r²SCAN": 0.83, "HISS": 0.86}, "distance_between_the_minima_u½Å": {"HSE06": 3.28, "DD-r²SCAN": 3.48, "HISS": 3.62}, "longest_move_of_an_atom_Å": {"HSE06": 0.16, "DD-r²SCAN": 0.17, "HISS": 0.18}, "part_of_each_relaxation_energy_from_ions_beyond_the_cell_eV": 0.28, "states": [{"charge": 1, "net_spin_μB": 1, "structure_in_HSE06": "One H lies between the sites, with 1 O at 0.98 Å. One Sc lies on a 7-fold site of Hf, with 7 O at 2.09 to 2.26 Å and 1 H at 2.26 Å. Those two atoms are 2.26 Å apart.", "relaxation_is_a_rough_one_from_an_extended_curve_in": "HSE06, DD-r²SCAN and HISS", "relaxation_energy_eV": {"HSE06": 1.01, "DD-r²SCAN": 1.08, "HISS": 1.34}, "phonon_energy_meV": {"HSE06": 25, "DD-r²SCAN": 26, "HISS": 27}, "Huang_Rhys_factor": {"HSE06": 33.0, "DD-r²SCAN": 34.0, "HISS": 43.0}}, {"charge": 0, "net_spin_μB": 0, "structure_in_HSE06": "One H lies between the sites, with 1 O at 0.98 Å. One Sc lies on a 7-fold site of Hf, with 7 O at 2.09 to 2.20 Å and 1 H at 2.23 Å. Those two atoms are 2.23 Å apart.", "relaxation_energy_eV": {"HSE06": 1.27, "DD-r²SCAN": 1.38, "HISS": 1.48}, "phonon_energy_meV": {"HSE06": 29, "DD-r²SCAN": 29, "HISS": 29}, "Huang_Rhys_factor": {"HSE06": 38.0, "DD-r²SCAN": 42.0, "HISS": 45.0}}], "electron_capture": {"reaction": "Sc_Hf–H_i(+1) + e⁻ → Sc_Hf–H_i(0)", "centre": "attractive", "energy_released_eV": {"HSE06": 5.38, "DD-r²SCAN": 5.75, "HISS": 5.72}, "barrier_on_the_curves_eV": {"HSE06": "over 2.5", "DD-r²SCAN": "over 2.5", "HISS": "over 2.5"}, "Marcus's_barrier_eV": {"HSE06": "over 2.5", "DD-r²SCAN": "over 2.5", "HISS": "over 2.5"}, "emitted_light_eV": {"HSE06": 4.11, "DD-r²SCAN": 4.37, "HISS": 4.24}, "its_width_at_0_K_eV": {"HSE06": 0.54, "DD-r²SCAN": 0.54, "HISS": 0.55}, "doubts_on_the_cross_section": "In HSE06 the capture releases over three times its relaxation energy, where one vibration gives far too little, and other routes usually take over. An attractive centre often captures much faster through its hydrogen-like states.", "direct_multiphonon_cross_section_at_300_K_cm²": {"HSE06": "under 1e-24", "DD-r²SCAN": "under 1e-24", "HISS": "under 1e-24"}, "in_HSE06": {"coupling_eV_per_u½Å": 0.0072, "coupling_taken_at": "Sc_Hf–H_i(+1)", "Sommerfeld_factor_at_300_K": 10.0}}, "hole_capture": {"reaction": "Sc_Hf–H_i(0) + h⁺ → Sc_Hf–H_i(+1)", "centre": "neutral", "energy_released_eV": {"HSE06": 0.34, "DD-r²SCAN": 0.83, "HISS": 0.86}, "barrier_rests_on_an_extended_curve_in": "HSE06, DD-r²SCAN and HISS", "barrier_on_the_curves_eV": {"DD-r²SCAN": 0.02, "HISS": 0.05}, "Marcus's_barrier_eV": {"HSE06": 0.14, "DD-r²SCAN": 0.03, "HISS": 0.05}, "absorbed_light_that_frees_the_carrier_eV": {"HSE06": 1.61, "DD-r²SCAN": 2.21, "HISS": 2.34}, "doubts_on_the_cross_section": "A value over 1.4e-14 cm² passes what s-wave scattering allows at 300 K, so it only shows that the capture is very fast.", "direct_multiphonon_cross_section_at_300_K_cm²": {"HSE06": 1.2e-15, "DD-r²SCAN": 7.4e-14, "HISS": 2e-14}, "its_range_among_the_hybrids_in_decades": 1.8, "in_HSE06": {"coupling_eV_per_u½Å": 0.055, "coupling_taken_at": "Sc_Hf–H_i(+1)", "Sommerfeld_factor_at_300_K": 1.0, "coefficient_at_300_K_cm³_per_s": 7.9e-09, "cross_section_cm²": {"150 K": 2.3e-16, "450 K": 2.6e-15}, "its_activation_energy_near_300_K_eV": 0.06}}, "agreement_between_methods": {"the_level_lies": {"in the gap's lower half": "HSE06, DD-r²SCAN and HISS"}, "the_lower_barrier_on_the_curves_is": {"the hole's": "HSE06, DD-r²SCAN and HISS"}, "the_electron's_capture_is": {"inverted": "HSE06, DD-r²SCAN and HISS"}, "the_hole's_capture_is": {"not inverted": "HSE06, DD-r²SCAN and HISS"}, "range_of_λ_among_the_hybrids_as_percent_of_its_mean": 22}, "atoms_in_HSE06": {"orbital_that_takes_the_carrier": "By Löwdin's projections at x = 0.5 and one k-point, which can make like atoms differ, it has 54% on O7 (mostly p), 9% on O2 (mostly p), 7% on O12 (mostly p), 6% on O15 (mostly p) and 5% on O13 (mostly p), and 7% on the half of the atoms that is furthest from the defect.", "bonds_and_near_distances_that_change_most_Å_from_+1_to_0": ["O7–Hf3 2.184 → 2.022", "O16–Hf3 2.129 → 2.260", "O7–Hf1 2.151 → 2.031", "O14–Hf1 2.146 → 2.240", "O7–Sc1 2.262 → 2.170", "O11–Hf1 2.094 → 2.186"], "columns": "atom | place at x = 0, in Å from the defect's middle | move to x = 1, in Å | moments at x = 0 and 1, in μB | Bader charges likewise", "nearest_atoms": ["H1 | -1.12 0.07 0.14 | 0.02 -0.02 0.05 | 0.00 0.00 | 0.60 0.61", "Sc1 | 1.12 -0.07 -0.14 | -0.03 -0.04 -0.06 | 0.00 0.00 | 2.17 2.17", "O1 | -0.87 0.88 -0.35 | 0.01 -0.03 0.03 | 0.00 0.00 | -1.34 -1.34", "O2 | -0.26 -1.52 0.48 | -0.02 0.00 0.07 | 0.07 0.00 | -1.34 -1.37", "O3 | 1.62 1.41 1.26 | 0.00 -0.01 -0.01 | 0.00 0.00 | -1.40 -1.40", "O4 | 2.51 -1.24 -1.22 | 0.05 0.01 0.02 | 0.00 0.00 | -1.41 -1.40", "O5 | 2.11 -1.14 1.45 | 0.00 -0.01 0.00 | 0.00 0.00 | -1.40 -1.41", "O6 | 2.02 1.47 -1.38 | 0.01 0.02 0.00 | 0.01 0.00 | -1.40 -1.40", "O7 | 0.13 -0.75 -2.06 | 0.07 0.03 -0.03 | 0.75 0.00 | -0.86 -1.36", "O8 | -2.60 -1.17 -1.16 | -0.01 -0.02 0.00 | 0.01 0.00 | -1.41 -1.42", "O9 | -3.04 -1.10 1.45 | 0.00 0.01 0.00 | 0.00 0.00 | -1.41 -1.42", "Hf1 | -1.67 0.38 -2.41 | 0.15 -0.07 0.01 | 0.00 0.00 | 2.75 2.77", "Hf2 | -2.02 2.60 0.30 | 0.00 -0.02 -0.01 | 0.00 0.00 | 2.78 2.78", "O10 | -1.25 1.88 2.16 | 0.00 0.00 0.00 | 0.00 0.00 | -1.36 -1.36", "O11 | -3.09 1.51 -1.37 | 0.04 -0.02 0.00 | 0.00 0.00 | -1.40 -1.41", "Hf3 | 1.45 -2.31 -2.83 | -0.09 0.09 0.03 | 0.01 0.00 | 2.78 2.77", "O12 | -0.35 1.78 -3.01 | -0.03 0.10 0.01 | 0.05 0.00 | -1.34 -1.37", "O13 | -0.35 -3.28 -3.04 | -0.01 -0.04 -0.04 | 0.03 0.00 | -1.35 -1.36", "O14 | -2.69 1.41 -3.99 | 0.03 -0.02 0.00 | 0.00 0.00 | -1.41 -1.41", "O15 | 0.61 -1.54 -4.63 | 0.01 -0.05 -0.07 | 0.04 0.00 | -1.35 -1.36", "O16 | 2.45 -3.78 -4.00 | 0.00 -0.01 0.00 | 0.00 0.00 | -1.40 -1.41"]}, "curves_in_HSE06": {"columns": "x | Q in u½Å | the cell's energy in eV above its own minimum, of Sc_Hf–H_i(+1) | of Sc_Hf–H_i(0). Brackets mark a point that the curve leaves out, as one charge's electrons are changing their state there or before it, and a dash one that wasn't obtained.", "points": ["-1.72 | -5.65 | 2.606 | 6.745", "-1.28 | -4.18 | 1.405 | 4.783", "-0.85 | -2.78 | 0.607 | 3.207", "-0.44 | -1.43 | 0.158 | 1.981", "0.00 | 0.00 | 0.000 | 0.986", "0.25 | 0.82 | 0.047 | 0.564", "0.50 | 1.64 | 0.174 | 0.255", "0.75 | 2.46 | (0.325) | 0.065", "1.00 | 3.28 | (0.383) | 0.000", "1.37 | 4.49 | (0.528) | 0.149", "1.73 | 5.69 | (0.966) | 0.614", "2.09 | 6.87 | (1.737) | 1.416", "2.46 | 8.07 | (2.908) | 2.619"]}, "host_crystal": {"primitive_cell_Å": ["5.1136 0.0000 -0.0068", "0.0000 5.1816 0.0000", "-0.8647 0.0000 5.2237"], "supercell_matrix": [[-1, 2, -1], [1, 2, 1], [2, -1, -1]], "nearest_image_Å": 12.4, "means_over_directions_in_r²SCAN": {"optical_permittivity": 4.55, "static_permittivity": 17.6, "mean_longitudinal_optical_phonon_meV": 83}, "masses_of_one_band_and_valley_in_HSE06": {"electron": {"density_of_states": 1.6, "harmonic_mean": 1.3}, "hole": {"density_of_states": 3.1, "harmonic_mean": 2.7}}}, "notes_on_the_results": {"notes_with_values_in_HSE06_unless_they_name_another_method": ["In r²SCAN a carrier spread over the cell on relaxing, so there are no values.", "With no defect, this host traps two holes in HSE06 as an O–O bond, and this level is little deeper than that, if at all. "]}, "run_times": ["HSE06 relaxation and search for lower electronic states in our DFT code, 3 runs (145 atoms): 27 to 41 s each on one H200.", "HSE06 in our DFT code: both charges' relaxations, the points of both curves, and the searches for lower electronic states (145 atoms): 261 s on one H200.", "HSE06 relaxation of the perfect supercell, and band edges in the primitive cell, in our DFT code (144 atoms): 19 s on one H200.", "HSE06 electron–phonon couplings with the band edges in our DFT code (145 atoms): 131 s on one H200.", "DD-r²SCAN in our DFT code: both charges' relaxations, the points of both curves, and the searches for lower electronic states (145 atoms): 317 s on one H200.", "DD-r²SCAN relaxation of the perfect supercell, and band edges in the primitive cell, in our DFT code (144 atoms): 17 s on one H200.", "HISS in our DFT code: both charges' relaxations, the points of both curves, and the searches for lower electronic states (145 atoms): 301 s on one H200.", "HISS relaxation of the perfect supercell, and band edges in the primitive cell, in our DFT code (144 atoms): 49 s on one H200.", "r²SCAN in our DFT code: both charges' relaxations, the points of both curves, and the searches for lower electronic states (145 atoms): 842 s on 32 vCPUs (Intel Xeon).", "r²SCAN relaxation of the perfect supercell, and band edges in the primitive cell, in our DFT code (144 atoms): 20 s on 32 vCPUs (AMD EPYC)."]}